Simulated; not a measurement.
{"formula": "CuWO4", "space_group": "P-1", "property": "relaxed structure and ground state", "method": {"name": "r²SCAN+D4", "program": "dft", "in_general": "The crystal is relaxed with density functional theory in a plane-wave PAW code, using r²SCAN+D4, with spin. That is r²SCAN, a meta-GGA functional, with the D4 correction for dispersion forces. DFT starts from a learned potential's guess (PET-MAD or PET-OMat) where that lies near the starting structure, and from the starting structure too where the guess goes far. A few collinear magnetic orders are tried wherever a moment survives, and the relaxation keeps the starting symmetry unless such an order lowers it. All this is at 0 K, for perfectly ordered crystals, without zero-point energy, spin–orbit coupling or a Hubbard U. D4 adds an attraction between pairs of atoms, whose strength goes by their elements, their numbers of neighbours and their estimated charges, and a term for triples. For many elements the pairs' strength can change abruptly with the number of neighbours, which put steps of up to 40 meV per atom in the energies of their measured crystals as we scaled the cells. Such steps turned up with Be, Na, Mg, K, Ca, Cr, Mn, Fe, Co, Ni, Rb, Sr, Tc, Ru, Pd, In, Sn, Cs, Ba, Eu, Re, Os, Tl and Pb, though seldom with some of them. Smaller ones, of up to about 7 meV per atom, also turned up with some of the other elements, most often Mo and W."}, "structure": {"cell": {"a": 4.689, "b": 4.863, "c": 5.841, "alpha": 87.92, "beta": 82.61, "gamma": 87.28}, "sites": [["Cu", "2i", 0.0053, 0.2472, 0.3435], ["W", "2i", 0.4791, 0.2544, 0.8269], ["O", "2i", 0.2353, 0.9046, 0.3813], ["O", "2i", 0.2482, 0.4287, 0.6467], ["O", "2i", 0.2818, 0.9468, 0.9098], ["O", "2i", 0.2845, 0.4289, 0.1197]], "relaxed_in": "r²SCAN+D4", "starting_structure": "a measured one from the Crystallography Open Database", "before_relaxation": {"space_group": "P-1", "cell": {"a": 4.71, "b": 4.885, "c": 5.845, "alpha": 88.35, "beta": 82.8, "gamma": 87.49}, "sites": [["Cu", "2i", 0.0065, 0.2445, 0.3392], ["W", "2i", 0.4775, 0.2553, 0.8271], ["O", "2i", 0.2365, 0.9015, 0.3802], ["O", "2i", 0.2527, 0.4255, 0.6433], ["O", "2i", 0.2825, 0.9465, 0.909], ["O", "2i", 0.2845, 0.4271, 0.1222]]}}, "values": {"volume_Å3_per_atom": 10.99, "density_g_per_cm3": 7.84, "formation_energy_eV_per_atom": -1.818, "band_gap_eV": 1.21, "least_direct_gap_eV": 1.24, "magnetic_order": "antiferromagnetic", "net_spin_moment_μB_per_formula_unit": 0.0, "largest_atomic_spin_moment_μB": 0.68}, "measured": ["Measured at an unlisted temperature: a = 4.710 Å, b = 4.885 Å, c = 5.845 Å, α = 88.35°, β = 82.80° and γ = 87.49° (Schofield et al., Acta Crystallographica B, 1997; COD 2101692). The relaxed volume is 1.0% smaller. In the measured cell, the relaxed fractional coordinates put every atom within 0.04 Å of its measured place."], "notes_on_the_results": {"notes": ["Relaxed CuWO₄: space group P-1, 12 atoms in the primitive cell, 10.99 Å³ per atom, 7.84 g/cm³", "Neighbours: Cu has 6 O (4 at 1.93 to 1.98 and 2 at 2.37 to 2.44 Å) [CuO₆ octahedron, uneven bonds, angles 80 to 100°]. W has 6 O at 1.77 to 2.19 Å [WO₆ octahedron, uneven bonds, angles 74 to 103°]. O1 has 1 W at 1.85 Å and 2 Cu at 1.96 and 1.98 Å. O2 has 1 W at 1.77 Å and 2 Cu at 1.93 and 2.44 Å. O3 has 2 W at 1.81 and 2.19 Å and 1 Cu at 2.37 Å. O4 has 1 Cu at 1.95 Å and 2 W at 2.00 and 2.03 Å. The shortest Cu–Cu distance is 2.97 Å, W–W 3.15 Å and Cu–W 3.43 Å.", "Formation energy: −1.818 eV per atom, from fcc Cu (space group Fm-3m), bcc W (space group Im-3m) and O₂ molecules.", "Magnetism: antiferromagnetic, with no net moment. Spins are parallel out to 4.63 Å, and opposed in all of the Cu–Cu pairs at 4.69 Å and in none at 4.76 Å. The spins form alternating (100) layers, 4.6 Å apart. The moments within atomic spheres, whose radii are about 0.4 of each atom's shortest bond and so grow with it, are Cu ±0.68, O1 ±0.11, O2 ±0.04, O4 ±0.05 μB.", "This is the lowest state found from 17 collinear starts. On the structure relaxed from parallel spins, rougher runs with fewer k-points give the states these energies in meV per Cu, by the share of Cu–Cu pairs that are opposed: this order (none at 2.96 Å, none at 3.11 Å, none at 4.64 Å and all at 4.69 Å), −14.8; none at 2.96 Å, all at 3.11 Å, all at 4.64 Å and none at 4.69 Å, −14.2; all at 2.96 Å, none at 3.11 Å, none at 4.64 Å and all at 4.69 Å, −13.4; all at 2.96 Å, all at 3.11 Å, all at 4.64 Å and none at 4.69 Å, −10.8; parallel, 0. With each relaxed and with the full k-points, this state lies 15.1 meV per Cu below parallel spins. The list leaves out further states, from −10.3 up.", "Band gap (r²SCAN+D4): 1.21 eV, indirect. The least direct gap is 1.24 eV. That is in the zone of the magnetic cell, which is twice as large as the crystal's primitive cell and folds its bands."]}, "run_times": {"this_calculation": ["r²SCAN+D4 single point, 3 runs (12 atoms): from 6 s (100 k-points, light settings) to 15 s (72 k-points, spin-polarised) on 4 vCPUs, summing to 31 s.", "r²SCAN+D4 single point, 21 runs (spin-polarised): from 7 s (12 atoms, 100 k-points, light settings) to 37 s (12 atoms, 320 k-points) on 16 vCPUs, summing to 5.5 min.", "r²SCAN+D4 relaxation, 3 runs (spin-polarised): from 12 s (24 atoms, 36 k-points, 6 steps) to 72 s (24 atoms, 160 k-points, 6 steps) on 16 vCPUs (Intel Xeon), summing to 2.5 min.", "r²SCAN+D4 single point with band energies, 2 runs (24 atoms, 160 k-points, spin-polarised): 27 s (bands at 46 k-points) and 66 s (bands at 155 k-points) on 16 vCPUs (AMD EPYC).", "Together these used 2.6 vCPU-hours."]}}